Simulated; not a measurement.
{"series": "a proton's hop in amorphous Al₂O₃, towards the channel's middle, in a stack of amorphous Al₂O₃ on ZnO(11-20), by its depth at interface 2, ZnO(11-20) over amorphous Al₂O₃", "what_changes": "its depth, and with it the local bonds and strain, which differ from site to site", "about": "These values are gathered from the members' own records, and the series may have further members that aren't given here. A pair of members is compared in the methods that have both. The methods disagree on it if two put it in opposite orders, each by more than any stated margin, and it's otherwise too close to tell if one is within that margin. Signs are counted likewise. A percentage is null where the mean size is within the margin. Agreement between methods doesn't show that they're right.", "quantities": [{"quantity": "the barrier from the start, in eV", "methods_and_checks": ["Plane-wave PAW DFT, with waves that fade out about a cutoff of 510 eV and end at 561, the one k-point (¼, ¼, ¼) and 0.01 eV of Gaussian smearing. A learned potential proposed each route, and r²SCAN and HSE06 each relaxed its ends and its elastic band, unless a member's note says otherwise. The other hybrids are single points on HSE06's path, and the other functionals on r²SCAN's. Each member has its own lowest route, so the partner atoms can differ, as well as what the series changes. A route has a start and an end. Each is this route's own local minimum, with the reactants or the products side by side, and their lowest form can lie well under it. Against 10 measured activation energies of H₂'s reaction with dangling bonds and of the H's loss, with zero-point terms, HSE06 was 0.35 eV off on average (16% of their size). That missed our marks, but beat predicting no change between like cases. The others' mean misses were: HISS 0.36 eV (17%), r²SCAN 0.39 eV (18%). At the Si and Ge of a channel, its barriers counted from H₂ in the gas were on average 0.33 eV too low (21%), and its energies to free an H atom 0.48 eV too high (18%). Some of the measured barriers count from H₂ dissolved in the oxide, which could move that first error by 0.1 eV (6%) either way. Those are all in Si, SiGe, SiC or SiO₂, and no other material's, passivant's or step's energy was checked. On amorphous Al₂O₃ on ZnO(11-20): The disorder of so small a cell leaves a built-in field of about 0.7 V/nm in the film, in HSE06, which shifts its levels with depth."], "members": [{"member": "at a depth of 0.8 Å (O225, which was bonded to two Al and one Zn)", "note": "In r²SCAN another route's end, with the products placed otherwise, lies 0.12 eV under this one's, so the barrier from there is that much higher. The two paths differ in whether Zn3–O112, Zn3–O202, Al147–O231 and Al153–O190 change, so some of the functionals' spread may come from that.", "HSE06": 1.21, "HISS": 1.36, "r²SCAN": 1.12}, {"member": "at a depth of 1.3 Å (O126, which was bonded to two Al and one Zn)", "note": "In r²SCAN another route's start, with the reactants placed otherwise, lies 0.45 eV under this one's, so the barrier from there is that much higher.", "HSE06": 0.05, "HISS": 0.08, "r²SCAN": 0.05}, {"member": "at a depth of 2.3 Å (O125, which was bonded to three Al)", "note": "In HSE06 and r²SCAN the program warned that an end may lie above its minimum, which would make the barrier from it too low.", "HSE06": 0.52, "HISS": 0.46, "r²SCAN": 0.48}, {"member": "at a depth of 3.5 Å (O117, which was bonded to three Al)", "note": "In HSE06 and r²SCAN the step between the relaxed ends differs from its name, as O126–H254 also forms. The two paths differ in whether Al162–O183 changes, so some of the functionals' spread may come from that.", "HSE06": 0.3, "HISS": 0.4, "r²SCAN": 0.29}], "agreement": {"margin": 0.05, "all methods": {"on_each_member's_sign": {"agree": 3, "disagree": 0, "too_close_to_tell": 1}, "on_each_pair's_order": {"agree": 6, "disagree": 0}}, "HISS against HSE06": {"on_each_member's_sign": {"agree": 3, "disagree": 0, "too_close_to_tell": 1}, "on_each_pair's_order": {"agree": 6, "disagree": 0}, "mean_difference": 0.055, "mean_absolute_difference_as_percent_of_the_mean_size": 16.3, "mean_absolute_difference_in_changes_between_members_as_percent_of_their_mean_size": 18.9}, "r²SCAN against HSE06": {"on_each_member's_sign": {"agree": 3, "disagree": 0, "too_close_to_tell": 1}, "on_each_pair's_order": {"agree": 6, "disagree": 0}, "mean_difference": -0.035, "mean_absolute_difference_as_percent_of_the_mean_size": 6.7, "mean_absolute_difference_in_changes_between_members_as_percent_of_their_mean_size": 8.1}}}, {"quantity": "the reverse barrier, in eV", "methods_and_checks": ["Plane-wave PAW DFT, with waves that fade out about a cutoff of 510 eV and end at 561, the one k-point (¼, ¼, ¼) and 0.01 eV of Gaussian smearing. A learned potential proposed each route, and r²SCAN and HSE06 each relaxed its ends and its elastic band, unless a member's note says otherwise. The other hybrids are single points on HSE06's path, and the other functionals on r²SCAN's. Each member has its own lowest route, so the partner atoms can differ, as well as what the series changes. A route has a start and an end. Each is this route's own local minimum, with the reactants or the products side by side, and their lowest form can lie well under it. Against 10 measured activation energies of H₂'s reaction with dangling bonds and of the H's loss, with zero-point terms, HSE06 was 0.35 eV off on average (16% of their size). That missed our marks, but beat predicting no change between like cases. The others' mean misses were: HISS 0.36 eV (17%), r²SCAN 0.39 eV (18%). At the Si and Ge of a channel, its barriers counted from H₂ in the gas were on average 0.33 eV too low (21%), and its energies to free an H atom 0.48 eV too high (18%). Some of the measured barriers count from H₂ dissolved in the oxide, which could move that first error by 0.1 eV (6%) either way. Those are all in Si, SiGe, SiC or SiO₂, and no other material's, passivant's or step's energy was checked. On amorphous Al₂O₃ on ZnO(11-20): The disorder of so small a cell leaves a built-in field of about 0.7 V/nm in the film, in HSE06, which shifts its levels with depth."], "members": [{"member": "at a depth of 0.8 Å (O225, which was bonded to two Al and one Zn)", "note": "In r²SCAN another route's end, with the products placed otherwise, lies 0.12 eV under this one's, so the barrier from there is that much higher. The two paths differ in whether Zn3–O112, Zn3–O202, Al147–O231 and Al153–O190 change, so some of the functionals' spread may come from that.", "HSE06": 0.96, "HISS": 1.07, "r²SCAN": 1.0}, {"member": "at a depth of 1.3 Å (O126, which was bonded to two Al and one Zn)", "note": "In r²SCAN another route's start, with the reactants placed otherwise, lies 0.45 eV under this one's, so the barrier from there is that much higher.", "HSE06": 0.54, "HISS": 0.56, "r²SCAN": 0.53}, {"member": "at a depth of 2.3 Å (O125, which was bonded to three Al)", "note": "In HSE06 and r²SCAN the program warned that an end may lie above its minimum, which would make the barrier from it too low.", "HSE06": 0.62, "HISS": 0.56, "r²SCAN": 0.68}, {"member": "at a depth of 3.5 Å (O117, which was bonded to three Al)", "note": "In HSE06 and r²SCAN the step between the relaxed ends differs from its name, as O126–H254 also forms. The two paths differ in whether Al162–O183 changes, so some of the functionals' spread may come from that.", "HSE06": 0.91, "HISS": 1.2, "r²SCAN": 0.86}], "agreement": {"margin": 0.05, "all methods": {"on_each_member's_sign": {"agree": 4, "disagree": 0}, "on_each_pair's_order": {"agree": 4, "disagree": 1, "too_close_to_tell": 1}}, "HISS against HSE06": {"on_each_member's_sign": {"agree": 4, "disagree": 0}, "on_each_pair's_order": {"agree": 4, "disagree": 0, "too_close_to_tell": 2}, "mean_difference": 0.09, "mean_absolute_difference_as_percent_of_the_mean_size": 15.8, "mean_absolute_difference_in_changes_between_members_as_percent_of_their_mean_size": 73.5}, "r²SCAN against HSE06": {"on_each_member's_sign": {"agree": 4, "disagree": 0}, "on_each_pair's_order": {"agree": 5, "disagree": 0, "too_close_to_tell": 1}, "mean_difference": 0.01, "mean_absolute_difference_as_percent_of_the_mean_size": 5.3, "mean_absolute_difference_in_changes_between_members_as_percent_of_their_mean_size": 24.5}}}, {"quantity": "the reaction energy, in eV", "methods_and_checks": ["Plane-wave PAW DFT, with waves that fade out about a cutoff of 510 eV and end at 561, the one k-point (¼, ¼, ¼) and 0.01 eV of Gaussian smearing. A learned potential proposed each route, and r²SCAN and HSE06 each relaxed its ends and its elastic band, unless a member's note says otherwise. The other hybrids are single points on HSE06's path, and the other functionals on r²SCAN's. Each member has its own lowest route, so the partner atoms can differ, as well as what the series changes. A route has a start and an end. Each is this route's own local minimum, with the reactants or the products side by side, and their lowest form can lie well under it. Against 10 measured activation energies of H₂'s reaction with dangling bonds and of the H's loss, with zero-point terms, HSE06 was 0.35 eV off on average (16% of their size). That missed our marks, but beat predicting no change between like cases. The others' mean misses were: HISS 0.36 eV (17%), r²SCAN 0.39 eV (18%). At the Si and Ge of a channel, its barriers counted from H₂ in the gas were on average 0.33 eV too low (21%), and its energies to free an H atom 0.48 eV too high (18%). Some of the measured barriers count from H₂ dissolved in the oxide, which could move that first error by 0.1 eV (6%) either way. Those are all in Si, SiGe, SiC or SiO₂, and no other material's, passivant's or step's energy was checked. On amorphous Al₂O₃ on ZnO(11-20): The disorder of so small a cell leaves a built-in field of about 0.7 V/nm in the film, in HSE06, which shifts its levels with depth."], "members": [{"member": "at a depth of 0.8 Å (O225, which was bonded to two Al and one Zn)", "note": "In r²SCAN another route's end, with the products placed otherwise, lies 0.12 eV under this one's, so the barrier from there is that much higher. The two paths differ in whether Zn3–O112, Zn3–O202, Al147–O231 and Al153–O190 change, so some of the functionals' spread may come from that.", "HSE06": 0.25, "HISS": 0.29, "r²SCAN": 0.12}, {"member": "at a depth of 1.3 Å (O126, which was bonded to two Al and one Zn)", "note": "In r²SCAN another route's start, with the reactants placed otherwise, lies 0.45 eV under this one's, so the barrier from there is that much higher.", "HSE06": -0.49, "HISS": -0.48, "r²SCAN": -0.49}, {"member": "at a depth of 2.3 Å (O125, which was bonded to three Al)", "note": "In HSE06 and r²SCAN the program warned that an end may lie above its minimum, which would make the barrier from it too low.", "HSE06": -0.09, "HISS": -0.1, "r²SCAN": -0.2}, {"member": "at a depth of 3.5 Å (O117, which was bonded to three Al)", "note": "In HSE06 and r²SCAN the step between the relaxed ends differs from its name, as O126–H254 also forms. The two paths differ in whether Al162–O183 changes, so some of the functionals' spread may come from that.", "HSE06": -0.6, "HISS": -0.79, "r²SCAN": -0.57}], "agreement": {"margin": 0.05, "all methods": {"on_each_member's_sign": {"agree": 4, "disagree": 0}, "on_each_pair's_order": {"agree": 6, "disagree": 0}}, "HISS against HSE06": {"on_each_member's_sign": {"agree": 4, "disagree": 0}, "on_each_pair's_order": {"agree": 6, "disagree": 0}, "mean_difference": -0.0375, "mean_absolute_difference_as_percent_of_the_mean_size": 17.5, "mean_absolute_difference_in_changes_between_members_as_percent_of_their_mean_size": 24.1}, "r²SCAN against HSE06": {"on_each_member's_sign": {"agree": 4, "disagree": 0}, "on_each_pair's_order": {"agree": 6, "disagree": 0}, "mean_difference": -0.0525, "mean_absolute_difference_as_percent_of_the_mean_size": 18.9, "mean_absolute_difference_in_changes_between_members_as_percent_of_their_mean_size": 20.0}}}]}